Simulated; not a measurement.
{"formula": "Hg2Br3F", "space_group": "C2/m", "property": "electric field gradients and quadrupole couplings", "method": {"name": "r²SCAN+rVV10", "program": "dft", "known_error": "These runs use's own PAW data, which differ from the ground state's."}, "notes": ["The gradients are for atoms at rest. Vzz is the tensor's principal value of largest size. A coupling is the size of eQVzz/h, for the isotope's tabulated quadrupole moment Q (Stone, IAEA, INDC(NDS)-0833, 2021). A site's number counts its element's sites in the structure's order.", "Spin–orbit coupling is left out, which can move the gradients at and beside Hg. In our tests it moved some heavy elements' by next to nothing, and Bi's in Bi₂Se₃ by over half.", "The remaining notes are on the crystal's structure and ground state.", "The gap of a halide in r²SCAN+rVV10 is typically 25 to 35% too narrow, by our tests."], "structure": {"cell": {"a": 15.659, "b": 4.231, "c": 12.72, "beta": 122.65}, "sites": [["Hg", "4i", 0.2142, 0, 0.3564], ["Hg", "4i", 0.2598, 0, 0.871], ["Br", "4i", 0.1186, 0, 0.9054], ["Br", "4i", 0.1286, 0, 0.4759], ["Br", "4i", 0.4011, 0, 0.8315], ["F", "4i", 0.292, 0, 0.2617]], "relaxed_in": "r²SCAN+rVV10", "starting_structure": "a calculated one from the Alexandria database"}, "values": {"sites": {"Hg1": {"Vzz_1e21_V_per_m2": -36.2, "asymmetry": 0.0, "Vzz_axis": "towards a neighbouring F", "isotope": "201Hg", "quadrupole_coupling_size_MHz": 339, "highest_NQR_line_MHz": 169}, "Hg2": {"Vzz_1e21_V_per_m2": -42.4, "asymmetry": 0.26, "Vzz_axis": "towards a neighbouring Br", "isotope": "201Hg", "quadrupole_coupling_size_MHz": 396, "highest_NQR_line_MHz": 200}, "Br1": {"Vzz_1e21_V_per_m2": 42.4, "asymmetry": 0.07, "isotope": "79Br", "quadrupole_coupling_size_MHz": 317, "highest_NQR_line_MHz": 158}, "Br2": {"Vzz_1e21_V_per_m2": 37.8, "asymmetry": 0.03, "isotope": "79Br", "quadrupole_coupling_size_MHz": 282, "highest_NQR_line_MHz": 141}, "Br3": {"Vzz_1e21_V_per_m2": 29.5, "asymmetry": 0.01, "isotope": "79Br", "quadrupole_coupling_size_MHz": 221, "highest_NQR_line_MHz": 110}, "F": {"Vzz_1e21_V_per_m2": 11.0, "asymmetry": 0.43}}}, "ground_state": {"method": "r²SCAN+rVV10", "program": "dft", "energy_above_hull_meV_per_atom": 31, "magnetic_order": "none"}, "notes_on_the_results": {"notes": ["We haven't compared a gradient at Hg1 and Hg2 with measurement, so the known error doesn't cover it."]}, "run_times": {"this_property": ["r²SCAN+rVV10 single point with electric field gradients (12 atoms, 108 k-points): 49 s on 4 vCPUs (Intel Xeon)."]}}